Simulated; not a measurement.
{"formula": "YbAs", "space_group": "Fm-3m", "property": "relaxed structure and ground state", "method": {"name": "rev-vdW-DF2", "program": "VASP 6.6.1", "in_general": "The crystal is relaxed with density functional theory in VASP, a plane-wave PAW code, using rev-vdW-DF2, a nonlocal van der Waals functional, with spin. DFT starts from a learned potential's guess (PET-MAD or PET-OMat) where that lies near the starting structure, and from the starting structure too where the guess goes far. A few collinear magnetic orders are tried wherever a moment survives, and the relaxation keeps the starting symmetry unless such an order lowers it. All this is at 0 K, for perfectly ordered crystals, without zero-point energy, spin–orbit coupling or a Hubbard U. VASP gives the energies, forces and stresses, and our own optimiser moves the atoms and the cell, with the stress corrected for the finite cutoff."}, "notes": ["Yb's 4f electrons are in the valence. Functionals often place such levels poorly, and we haven't tested rev-vdW-DF2 on them."], "values": {"volume_Å3_per_atom": 23.88, "density_g_per_cm3": 8.62, "formation_energy_eV_per_atom": -1.192, "band_gap_eV": 0.0, "magnetic_order": "none"}, "structure": {"cell": {"a": 5.759}, "sites": [["Yb", "4a", 0, 0, 0], ["As", "4b", 0.5, 0.5, 0.5]], "relaxed_in": "rev-vdW-DF2", "starting_structure": "a measured one from the Crystallography Open Database", "before_relaxation": {"space_group": "Fm-3m", "cell": {"a": 5.698}, "sites": [["Yb", "4a", 0, 0, 0], ["As", "4b", 0.5, 0.5, 0.5]]}}, "measured": ["Measured at an unlisted temperature: a = 5.698 Å (Wyckoff, Crystal Structures, volume 1, 1963; COD 9008770). The relaxed volume is 3.2% larger."], "notes_on_the_results": {"notes": ["Relaxed YbAs: space group Fm-3m, 2 atoms in the primitive cell, 23.88 Å³ per atom, 8.62 g/cm³", "Neighbours: Yb has 6 As at 2.88 Å [YbAs₆ octahedron]. As has 6 Yb at 2.88 Å.", "DFT ends in this structure both from the starting structure and from a learned potential's guess.", "Formation energy: −1.192 eV per atom, from fcc Yb (space group Fm-3m) and grey As (space group R-3m).", "Magnetism: no moments. No lower state came from starting with parallel spins.", "Band gap (rev-vdW-DF2): none, so it is a metal. The density of states at the Fermi level, averaged over about 0.1 eV, is 1.58 per eV per atom."]}, "run_times": {"this_calculation": ["VASP, rev-vdW-DF2 single point, 4 runs (2 atoms, light settings): from 16 s (1,024 k-points) to 45 s (1,024 k-points, spin-polarised) on 16 vCPUs (Intel Xeon), summing to 1.9 min.", "The learned potential PET-OMat, finite-difference Hessian to precondition DFT's relaxation, 3 runs (2 atoms): 8 to 13 s each on 4 vCPUs (Intel Xeon), summing to 33 s.", "VASP, rev-vdW-DF2 relaxation, 3 runs (2 atoms): from 44 s (7×7×7 k-mesh, 3 steps) to 2.2 min (1,024 k-points, 5 steps) on 16 vCPUs, summing to 4.5 min.", "VASP, rev-vdW-DF2 single point with band energies (2 atoms, 1,024 k-points, bands at 96 k-points): 35 s on 16 vCPUs (Intel Xeon).", "Together these used 1.9 vCPU-hours."]}}